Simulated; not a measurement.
{"title": "H* → H(g), at a surface P atom on H-covered InP(001)-2×2", "sort": "desorption of a radical", "process": "epitaxy on InP from the vapour, or its doping, pretreatment or contamination", "equation": "H* → H(g)", "surface": "H-covered InP(001)-2×2: rows of P dimers. One atom of each dimer bears H. The site is opposite ends of two neighbouring dimers (P and P), which each bear H. The step takes place at the first of those two atoms. In the equation, * marks a group on the surface.", "series": [{"series": "desorption of a radical, as the reaction changes (crystal: InP; face: (001)-2×2; cover of the other sites: H; other atom's group: H; at a surface P atom)", "what_changes": "the reaction", "here": "H* → H(g)"}, {"series": "desorption of a radical, as the crystal changes (reaction: H* → H(g); face: (001)-2×2; cover of the other sites: H; other atom's group: H; at a surface P atom)", "what_changes": "the crystal", "here": "InP"}], "method": {"slab": "The slab has 7 atomic layers, and was built at the bulk's r²SCAN+rVV10 lattice constants. Its lowest two layers are held, as is the underside's ending of H on three dangling bonds in four. The top's reconstruction and cover were chosen, and weren't tested against others. For this record DFT relaxed all but the 28 held atoms of the slab's 72 (In₂₄P₃₂H₁₆), in a periodic cell of 11.77 by 11.77 Å at 90° (1.39 nm²) that is 22.5 Å high.", "dft": "Plane-wave PAW DFT in our DFT code, with a cutoff of 510 eV (around which the plane waves fade out), a 2×2 mesh of k-points shifted from Γ by 0.5 and 0.5 of a step, Gaussian smearing of 0.02 eV and a dipole correction. Each gas is one molecule in a box, at the same cutoff. Structures were converged on r²SCAN+rVV10's own forces, to 0.03 eV/Å unless a doubt says otherwise, by our optimiser, in which a learned potential only chooses the next point. Each energy is then a single point with a search for lower electronic states, magnetic ones included. The values in HSE06-D3(BJ), rev-vdW-DF2, RPBE and ωB97M-V are such single points on r²SCAN+rVV10's structures, and not those methods' own minima or saddles. RPBE has no dispersion term, so can put a state that dispersion binds, as it does a large adsorbed molecule, far too high.", "search": "Where a state's sites or forms were searched, that was done with the potential PET-MAD (PET-MAD-S 1.6, learned from r²SCAN without spin), with D3(BJ) added. DFT relaxed the lowest few, and its lowest is given, passing over any that were seen to have split or swapped atoms. A lower form may exist."}, "known_errors": ["Too few measurements were found to check this sort of step. Against the measured barrier to methyl's desorption from GaAs(001), whose face and coverage needn't be ours, r²SCAN+rVV10 was 0.37 eV too low (19% of its size). On the same structures the error was 0.26 eV (13%) in HSE06-D3(BJ), 0.36 eV (18%) in rev-vdW-DF2, 0.74 eV (38%) in RPBE.", "On our structures, mostly of non-metals, VASP's single points repeated 133 of r²SCAN+rVV10's barriers to 0.008 eV on average (1% of their mean size), and 159 reaction energies to 0.012 eV (1%). A finer k-mesh moved such values by under 0.01 eV on average (under 1%), and by 0.17 eV at most.", "Energies are electronic ones, extrapolated to no smearing, with no zero-point, thermal or entropy terms and no spin–orbit coupling. They hold for this slab and coverage, and the slab's size wasn't varied for this case."], "values": [{"quantity": "desorption energy", "definition": "The energy that it takes to break the P–H bond and carry the radical to the gas, with the surface relaxed before and after. No path between the two was calculated.", "eV": {"r²SCAN+rVV10": 3.32, "HSE06-D3(BJ)": 3.37, "rev-vdW-DF2": 3.36, "RPBE": 3.18}, "agreement": "The slab's 3 methods with dispersion agree on the sign, and span 0.05 eV, or 2% of r²SCAN+rVV10's value. RPBE, without dispersion, has the same sign as r²SCAN+rVV10."}], "states": {"about": "All of these are r²SCAN+rVV10's, unless a key names another method. An atom's number is its place in the cell, and a bonded neighbour is any atom within about 1.3 times the sum of the covalent radii, which at a saddle can be a mere contact. Bader's charges are left out where their basins were doubtful, and on a slab with covalent bonds between like atoms, where their signs can mislead. Löwdin's are on another scale, and are too positive by the electrons that their orbitals miss, as their mean shows. Atoms' moments are Hirshfeld's. A slab's gap and edges are those of the whole thin slab at its k-points, surface states and underside included, so they aren't the material's own. Those points omit Γ, so they can overstate even the slab's gap, and serve only to compare states. The dipole is the whole cell's, and is positive where its positive end is on top.", "each": [{"state": "the surface before", "formula": "In₂₄P₃₂H₁₆", "forms_relaxed_by_dft": 2, "bonded_neighbours_Å": {"P4": "H71 1.42, P5 2.24, In14 2.64, In12 2.64", "H71": "P4 1.42"}, "loewdin_charges_e": {"P4": 0.06, "H71": 0.06, "mean of all atoms": 0.03}, "gap_eV": {"r²SCAN+rVV10": 1.47, "HSE06-D3(BJ)": 1.91}, "band_edges_from_the_vacuum_eV": {"r²SCAN+rVV10": {"highest_filled": -5.06, "lowest_empty": -3.59}, "HSE06-D3(BJ)": {"highest_filled": -5.31, "lowest_empty": -3.4}}, "dipole_e_Å": -0.2, "positions_Å": "P4 6.65 5.22 15.46; P5 5.09 6.78 15.82; In12 5.69 3.05 14.29; In14 8.80 6.19 14.28; H71 6.99 4.90 16.80"}, {"state": "the surface after", "formula": "In₂₄P₃₂H₁₅", "forms_relaxed_by_dft": 2, "bonded_neighbours_Å": {"P4": "P5 2.14, In14 2.61, In12 2.61"}, "loewdin_charges_e": {"P4": -0.06, "mean of all atoms": 0.03}, "moments_muB": {"cell": 1.0, "P4": 0.46, "P5": 0.21}, "gap_eV": {"r²SCAN+rVV10": 0.65, "HSE06-D3(BJ)": 1.09}, "band_edges_from_the_vacuum_eV": {"r²SCAN+rVV10": {"highest_filled": -5.1, "lowest_empty": -4.44}, "HSE06-D3(BJ)": {"highest_filled": -5.34, "lowest_empty": -4.24}}, "dipole_e_Å": -0.27, "positions_Å": "P4 6.67 5.19 15.47; P5 5.17 6.70 15.67; In12 5.70 3.07 14.32; In14 8.79 6.18 14.31"}, {"state": "H in the gas", "formula": "H", "bonded_neighbours_Å": {"H1": "none"}, "loewdin_charges_e": {"H1": 0.0, "mean of all atoms": 0.0}, "moments_muB": {"molecule": 1.0, "H1": 1.0}}]}, "run_times": ["relaxations with the learned potential PET-MAD and D3(BJ), 2 runs (71 to 72 atoms): 21 to 25 s each on 8 vCPUs (AMD EPYC, Intel Xeon).", "r²SCAN+rVV10 relaxation in our DFT code, with the learned potential PET-MAD choosing the steps, 4 runs (71 to 72 atoms): 60 to 1,594 s each on 16 vCPUs (AMD EPYC, Intel Xeon).", "r²SCAN+rVV10 single point in our DFT code, with a search for lower electronic states, 4 runs (71 to 72 atoms): 62 to 530 s each on 16 vCPUs (AMD EPYC, Intel Xeon).", "rev-vdW-DF2 single point in our DFT code, with a search for lower electronic states, 2 runs (71 to 72 atoms): 65 to 395 s each on 16 vCPUs (AMD EPYC, Intel Xeon).", "RPBE single point in our DFT code, with a search for lower electronic states, 2 runs (71 to 72 atoms): 59 to 173 s each on 16 vCPUs (AMD EPYC, Intel Xeon).", "HSE06-D3(BJ) single point in our DFT code, with a search for lower electronic states, 2 runs (71 to 72 atoms): 908 to 1,042 s each on 16 vCPUs (Intel Xeon).", "ωB97M-V single point in our DFT code, with a search for lower electronic states (72 atoms): 5,251 s on 16 vCPUs (Intel Xeon).", "r²SCAN+rVV10 relaxation of a molecule in our DFT code, with the learned potential PET-MAD choosing the steps (1 atoms): 35 s on 8 vCPUs (AMD EPYC).", "r²SCAN+rVV10 single point of a molecule in our DFT code, with a search for lower electronic states (1 atoms): 34 s on 8 vCPUs (AMD EPYC).", "rev-vdW-DF2 single point of a molecule in our DFT code, with a search for lower electronic states (1 atoms): 10 s on 8 vCPUs (AMD EPYC).", "RPBE single point of a molecule in our DFT code, with a search for lower electronic states (1 atoms): 7 s on 8 vCPUs (AMD EPYC).", "HSE06-D3(BJ) single point of a molecule in our DFT code, with a search for lower electronic states (1 atoms): 8 s on 8 vCPUs (AMD EPYC).", "ωB97M-V single point of a molecule in our DFT code, with a search for lower electronic states (1 atoms): 18 s on 8 vCPUs (AMD EPYC)."]}